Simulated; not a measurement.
{"defect": "a vacancy of O", "place": "4.5 Å into the orthorhombic HfO₂ from interface 1, orthorhombic HfO₂(100) under amorphous SiO₂", "stack": "orthorhombic HfO₂(100) on amorphous SiO₂", "series": ["the O vacancy in a stack of orthorhombic HfO₂(100) on amorphous SiO₂, by its depth at interface 1, orthorhombic HfO₂(100) under amorphous SiO₂"], "model": "The clean cell has 261 atoms and is 11.3 × 11.3 Å in the plane. It repeats 13 Å of orthorhombic HfO₂ and 13 Å of amorphous SiO₂, with no vacuum. The periodic stack has 13 Å of orthorhombic HfO₂(100), at its own lattice, and 13 Å of amorphous SiO₂, with two abrupt interfaces and no hydrogen. The crystal's longest axis is normal to the interfaces, so it is polarised along them, and not across them. The glass was melted and quenched between the crystal's faces, with springs to keep the crystal whole, on the learned potential NEP89, and then annealed on the learned potential PET-MAD, while a restraint kept the layers from polarising along the normal. This one was chosen from 8 that r²SCAN relaxed, by their energies, gaps, built-in fields and odd coordinations. r²SCAN aged it by keeping whichever of 210 local disturbances lowered it, and relaxed its atoms and its period. It is one model of many possible local structures.", "method": "Plane-wave PAW DFT in our DFT code, with waves that fade out about a cutoff of 510 eV and end at 561, the one k-point (¼, ¼, ¼) and 0.01 eV of Gaussian smearing. The meta-GGA r²SCAN and the screened hybrid HSE06 each relaxed all the atoms, at a fixed lattice. The learned potential PET-MAD, which knows no charge, relaxed 36 starts near this site and proposed 4 forms. Rough neutral single points, and then the relaxed states' orbitals, suggested which charges could be stable with the Fermi level between about -0.2 and 6.3 eV on HSE06's scale below. No charge past ±4 was tried, nor past ±2 in a cell that differs from the clean one only by an O atom or an added H. r²SCAN relaxed the likeliest forms, and some that were built by rule, with the charge +2, +1, 0, −1 or −2. In each charge that it held, it also relaxed any new form among the lowest two that another learned potential found from those forms and 32 or more distortions. That search had two rounds, whose starts and forms are counted together, repeats included. The second had more and other distortions, and handed up to twice as many forms to r²SCAN. HSE06 relaxed the lowest of them and further starts, with the charge +2, +1, 0, −1 or −2. Each charge's lowest state was then solved again, in every functional, with a free spin and a search for lower electronic states. A charge counts only if it stays at the defect. Its periodic images are removed by this study's own solution of Komsa and Pasquarello's model, with a Gaussian charge and a fitted dipole between layers of calculated permittivity, lined up at the far atoms. As a check, HSE06 relaxed each state again in a cell of twice the area, without that search. A layer's band edges are calculated apart, in the same functional on a k-mesh, and lined up by the potential at its inner atoms. They are the bulk material's, and lack a thin layer's confinement, though a monolayer's are those of the lone sheet. A crystal's have r²SCAN's shift from spin–orbit coupling, which nothing else has, and a glass's lie in the tails of its bands. No energy has vibrations or temperature.", "known_errors": "Against 10 measured levels of dangling bonds at Si and SiC under SiO₂, HSE06 was 0.58 eV off on average (28% of the gap). That failed our check, as it did no better between like cases than predicting no change. On Si its +1/0 levels were on average 0.31 eV too low (28%), and its 0/−1 levels 0.13 eV too high (12%). On SiC those of a C adatom over a second-layer C, which may not be the measured centre, were 2.01 eV too high (62%). Against 46 measured levels of main-group defects in bulk crystals, placed in the middle of such stacks' channels, HSE06 gave a value for 43, and was 0.13 eV off on average (7% of the gap). That missed our marks, but beat predicting no change between like cases. Against 24 measured levels of transition metals placed likewise, HSE06 was 0.18 eV off on average (13% of the gap). That passed our check. Against 9 measured levels in insulators, which are less surely assigned, HSE06 gave a value for 7, and was 0.54 eV off on average (8% of the insulator's calculated gap), mostly too low. That missed our marks, but beat predicting no change between like cases. Against 36 measured valence offsets at insulators, HSE06 was 0.73 eV off on average (36% of their size), mostly too low. That missed our marks, but beat predicting no change between like cases. HSE06's isotropic hyperfine couplings were a median of 22% from 9 measured ones. That missed our marks, but beat predicting no change between like cases. This stack's HSE06 barrier for holes from orthorhombic HfO₂ into amorphous SiO₂, as a mean over its interfaces, is 0.52 eV (52%) under the median of 2 laboratories' measurements. A 4×4 k-mesh moved r²SCAN's formation energies of seven defects by up to 0.03 eV (about 1%) in a stack on Si that is 12 Å wide, and a Si vacancy's by 0.18 eV (about 5%) in one of 11 Å. The search for forms had one round unless the method says two, and it can miss a lower one, above all in a glass. After one round, a harder search put some charge over 0.1 eV lower in r²SCAN in 18 of 70 random defects, by 0.55 eV on average (19% of those formation energies) and up to 1.3. After two, a third round did so in 8 of 50 others, by 0.47 eV on average (23% of those formation energies) and up to 1.0. A state with fewer than two unpaired electrons had our DFT code's light search for lower electronic states, and its standard one lowered none of 180 such states. In 139 defects, VASP's r²SCAN levels on the same structures differed by 0.02 eV on average (0.8% of the first layer's HSE06 gap).", "notes": ["In r²SCAN charge +2 lies 2.21 eV lower, by its relaxation alone, once the defect has moved to a site nearby, which isn't counted here.", "In charge +2 the atoms ended in different forms in HSE06 and r²SCAN, so part of their difference is one of structure."], "conventions": "Edges, levels and orbitals count from each functional's own valence edge of orthorhombic HfO₂, where that layer comes nearest to the defect. A formation energy has the Fermi level there, and exchanges atoms with O₂ molecules. Atoms keep their numbers in the clean stack. The near atoms' places count from the defect's centre, with z across the layers. Each is at its periodic image nearest that, so a bond may cross the cell's edge. An IAO charge is an atom's charge in our DFT code's intrinsic atomic orbitals. A distortion includes any shift of whole layers against each other, which so small a cell can exaggerate.", "the_site_in_the_clean_stack_in_HSE06": {"atoms": [{"atom": "O83", "bonds_angstrom": ["Hf 2.062", "Hf 2.108", "Hf 2.206"], "bond_angles_degrees": [104.9, 124.6, 130.0], "iao_charge": -0.8}], "distances_between_its_neighbours_angstrom": [3.42, 3.69, 3.87]}, "band_edges_eV": {"HSE06": {"orthorhombic HfO₂": {"valence": 0.0, "conduction": 6.03}, "amorphous SiO₂": {"valence": -0.58, "conduction": 6.89}}, "HISS": {"orthorhombic HfO₂": {"valence": 0.0, "conduction": 6.91}, "amorphous SiO₂": {"valence": -0.63, "conduction": 7.92}}, "TASK": {"orthorhombic HfO₂": {"valence": 0.0, "conduction": 5.81}, "amorphous SiO₂": {"valence": -0.58, "conduction": 7.92}}, "r²SCAN": {"orthorhombic HfO₂": {"valence": 0.0, "conduction": 4.89}, "amorphous SiO₂": {"valence": -0.51, "conduction": 5.85}}, "G₀W₀ from HSE06, in the bulk crystal, on HSE06's scale, with no like correction to the defect's levels": {"known_error": "G₀W₀'s edges aren't shown to be better than the hybrids'. It has no vertex terms or vibrations, its gap of Si is 1.41 eV, or 26% over the 1.12 measured at room temperature, and a start from r²SCAN made seven crystals' gaps 6 to 15% narrower.", "orthorhombic HfO₂": {"valence": -0.82, "conduction": 6.08}}}, "lowest held charges as the Fermi level rises through the gap of orthorhombic HfO₂": {"HSE06": ["+2", "+1", "0", "−2"], "HISS": ["+2", "+1", "0", "−2"], "TASK": ["+2", "+1", "0", "−2"], "r²SCAN": ["+2", "+1", "0", "−2"]}, "charge_transition_levels": [{"charges": "+2/+1", "eV": {"HSE06": 3.94, "HISS": 4.61, "TASK": 3.29, "r²SCAN": 2.98}, "against orthorhombic HfO₂": {"in the gap": ["HSE06", "HISS", "TASK", "r²SCAN"]}, "in_HSE06": {"both_charges_can_be_the_lowest": true, "mass_weighted_distortion_angstrom_root_u": 11.3, "note": "The two charges differ in their bonds, so the distortion and any relaxation energy include that rebonding, which may have a barrier.", "from the edges of orthorhombic HfO₂, eV": {"over_valence": 3.94, "under_conduction": 2.09}, "from the edges of amorphous SiO₂, eV": {"over_valence": 4.52, "under_conduction": 2.95}, "at the fixed atoms of charge +2": {"vertical_level_eV": 5.43, "relaxation_energy_eV": 1.49}, "at the fixed atoms of charge +1": {"vertical_level_eV": 2.52, "relaxation_energy_eV": 1.42}, "eV in a cell of twice the area": 3.85}}, {"charges": "+1/0", "eV": {"HSE06": 4.22, "HISS": 4.89, "TASK": 3.91, "r²SCAN": 3.47}, "against orthorhombic HfO₂": {"in the gap": ["HSE06", "HISS", "TASK", "r²SCAN"]}, "in_HSE06": {"both_charges_can_be_the_lowest": true, "mass_weighted_distortion_angstrom_root_u": 3.9, "from the edges of orthorhombic HfO₂, eV": {"over_valence": 4.22, "under_conduction": 1.81}, "from the edges of amorphous SiO₂, eV": {"over_valence": 4.8, "under_conduction": 2.67}, "at the fixed atoms of charge +1": {"vertical_level_eV": 5.22, "relaxation_energy_eV": 1.0}, "at the fixed atoms of charge 0": {"vertical_level_eV": 3.15, "relaxation_energy_eV": 1.07}, "eV in a cell of twice the area": 4.21}}, {"charges": "0/−1", "eV": {"HSE06": 5.5, "HISS": 6.27, "TASK": 5.13, "r²SCAN": 4.62}, "against orthorhombic HfO₂": {"in the gap": ["HSE06", "HISS", "TASK", "r²SCAN"]}, "in_HSE06": {"both_charges_can_be_the_lowest": false, "mass_weighted_distortion_angstrom_root_u": 4.5, "from the edges of orthorhombic HfO₂, eV": {"over_valence": 5.5, "under_conduction": 0.53}, "from the edges of amorphous SiO₂, eV": {"over_valence": 6.08, "under_conduction": 1.39}, "at the fixed atoms of charge 0": {"vertical_level_eV": 6.27, "relaxation_energy_eV": 0.77}, "at the fixed atoms of charge −1": {"vertical_level_eV": 4.47, "relaxation_energy_eV": 1.03}, "eV in a cell of twice the area": 5.51}}, {"charges": "0/−2", "eV": {"HSE06": 5.34, "HISS": 6.12, "TASK": 4.99, "r²SCAN": 4.51}, "against orthorhombic HfO₂": {"in the gap": ["HSE06", "HISS", "TASK", "r²SCAN"]}, "in_HSE06": {"both_charges_can_be_the_lowest": true, "mass_weighted_distortion_angstrom_root_u": 10.3, "note": "The two charges differ in their bonds, so the distortion and any relaxation energy include that rebonding, which may have a barrier.", "from the edges of orthorhombic HfO₂, eV": {"over_valence": 5.34, "under_conduction": 0.69}, "from the edges of amorphous SiO₂, eV": {"over_valence": 5.92, "under_conduction": 1.55}, "eV in a cell of twice the area": 5.37}}, {"charges": "−1/−2", "eV": {"HSE06": 5.18, "HISS": 5.96, "TASK": 4.86, "r²SCAN": 4.39}, "against orthorhombic HfO₂": {"in the gap": ["HSE06", "HISS", "TASK", "r²SCAN"]}, "in_HSE06": {"both_charges_can_be_the_lowest": false, "mass_weighted_distortion_angstrom_root_u": 6.3, "note": "The two charges differ in their bonds, so the distortion and any relaxation energy include that rebonding, which may have a barrier.", "from the edges of orthorhombic HfO₂, eV": {"over_valence": 5.18, "under_conduction": 0.85}, "from the edges of amorphous SiO₂, eV": {"over_valence": 5.76, "under_conduction": 1.71}, "at the fixed atoms of charge −1": {"vertical_level_eV": 6.19, "relaxation_energy_eV": 1.01}, "at the fixed atoms of charge −2": {"vertical_level_eV": 4.32, "relaxation_energy_eV": 0.87}, "eV in a cell of twice the area": 5.22}}], "U = E(q+1) + E(q−1) − 2E(q), in eV, by q": {"+1": {"HSE06": 0.28, "HISS": 0.27, "TASK": 0.62, "r²SCAN": 0.49}, "0": {"HSE06": 1.28, "HISS": 1.38, "TASK": 1.22, "r²SCAN": 1.16}, "−1": {"HSE06": -0.32, "HISS": -0.3, "TASK": -0.27, "r²SCAN": -0.23}}, "charge_states": [{"charge": "+2", "formation_energy_eV": {"HSE06": -1.57, "HISS": -2.51, "r²SCAN": 0.44}, "in_HSE06": {"net_spin_moment_mu_B": 0, "atoms": [{"atom": "Hf37", "bonds_angstrom": {"O118": 1.996, "O98": 1.998, "O80": 2.098, "O107": 2.133, "O66": 2.165, "O121": 2.184}, "iao_charge": 1.51, "iao_charge_in_the_clean_stack": 1.56}, {"atom": "Hf35", "bonds_angstrom": {"O71": 2.032, "O103": 2.053, "O92": 2.058, "O58": 2.1, "O119": 2.118, "O63": 2.234}, "iao_charge": 1.55, "iao_charge_in_the_clean_stack": 1.56}, {"atom": "Hf26", "bonds_angstrom": {"O65": 1.993, "O59": 1.996, "O63": 2.076, "O51": 2.149, "O75": 2.161, "O79": 2.172}, "iao_charge": 1.55, "iao_charge_in_the_clean_stack": 1.56}, {"atom": "Hf42", "bonds_angstrom": {"O243": 1.914, "O132": 2.086, "O130": 2.164, "O106": 2.179, "O199": 2.279, "O197": 2.328, "O118": 2.335}, "iao_charge": 1.61, "iao_charge_in_the_clean_stack": 1.59}, {"atom": "O98", "bonds_angstrom": {"Hf37": 1.998, "Hf31": 2.106, "Hf46": 2.294}, "bond_angles_degrees": [104.9, 106.3, 145.5], "iao_charge": -0.78, "iao_charge_in_the_clean_stack": -0.8}], "distances_across_the_defect_angstrom": {"Hf35–Hf26": 3.84, "Hf37–Hf35": 4.13, "Hf37–Hf26": 4.39}, "new_bonds_angstrom": {"Hf31–O130": 2.47, "Hf42–O199": 2.28}, "broken_bonds_angstrom": {"Hf42–O98": 3.43}, "largest_move_of_a_host_atom_angstrom": {"within 5 Å": 0.89, "beyond": 0.75}, "localised_orbitals": [{"eV": 5.21, "spin": "both", "filling": 0.0, "share_on_the_near_atoms": 0.79, "largest_shares": {"Hf35": 0.28, "O98": 0.07, "Hf37": 0.07, "O63": 0.06}}], "included_correction_for_periodic_images_eV": 0.01, "near_atoms_angstrom": {"O98": [-0.89, -1.37, 1.12], "O63": [2.12, -0.5, -0.82], "Hf35": [1.9, 1.25, 0.56], "Hf37": [-2.07, 0.24, 1.1], "Hf26": [0.62, -1.3, -2.01], "O59": [-0.57, 0.22, -2.53], "O66": [-2.02, 1.59, -0.59], "O103": [2.04, -0.49, 1.65], "O58": [1.18, 2.17, -1.19], "O121": [-0.63, 0.6, 2.71], "O51": [-1.13, -2.33, -1.31], "O92": [0.55, 2.57, 1.36], "Hf21": [-0.63, 2.3, -2.14], "O79": [1.24, -2.9, -0.67], "Hf46": [0.29, -1.22, 3.08], "O80": [-3.28, -0.63, -0.37], "Hf31": [-0.65, -3.35, 0.44], "O117": [0.92, -2.77, 1.92], "O107": [-2.54, 2.07, 2.11], "O71": [3.6, 1.62, -0.49], "O75": [2.06, -0.55, -3.44], "O119": [3.16, 1.82, 2.17], "O118": [-3.56, -0.36, 2.28], "O65": [0.93, -2.82, -3.26], "O243": [-1.37, -1.78, 3.91], "O130": [-2.39, -3.78, 2.14], "Hf42": [-3.17, -2.3, 3.51], "O106": [-4.65, -2.67, 1.95], "O197": [-3.69, -0.44, 4.8], "O199": [-2.69, -4.22, 4.65], "O132": [-4.77, -2.6, 4.82]}}, "change of HSE06's formation energy in a cell of twice the area, eV": 0.1}, {"charge": "+1", "formation_energy_eV": {"HSE06": 2.36, "HISS": 2.11, "r²SCAN": 3.42}, "in_HSE06": {"net_spin_moment_mu_B": 1, "atoms": [{"atom": "Hf37", "bonds_angstrom": {"O118": 2.083, "O98": 2.09, "O80": 2.103, "O107": 2.132, "O121": 2.154, "O66": 2.186}, "iao_charge": 1.42, "iao_charge_in_the_clean_stack": 1.56}, {"atom": "Hf35", "bonds_angstrom": {"O103": 2.056, "O92": 2.061, "O71": 2.087, "O58": 2.121, "O119": 2.189, "O63": 2.259}, "iao_charge": 1.39, "iao_charge_in_the_clean_stack": 1.56}, {"atom": "Hf26", "bonds_angstrom": {"O59": 2.002, "O65": 2.025, "O63": 2.061, "O51": 2.132, "O75": 2.183, "O79": 2.201}, "iao_charge": 1.46, "iao_charge_in_the_clean_stack": 1.56}], "distances_across_the_defect_angstrom": {"Hf35–Hf26": 3.66, "Hf37–Hf35": 3.89, "Hf37–Hf26": 4.15}, "largest_move_of_a_host_atom_angstrom": {"within 5 Å": 0.16, "beyond": 0.09}, "hirshfeld_spins": {"Hf35": 0.27, "Hf37": 0.25, "Hf26": 0.14}, "hyperfine_couplings_MHz": [{"atom": "Hf37", "isotope": "Hf-177", "isotropic": 137.0, "principal_values": [124.8, 127.0, 159.1]}, {"atom": "Hf35", "isotope": "Hf-177", "isotropic": 126.1, "principal_values": [115.7, 117.8, 144.7]}, {"atom": "Hf26", "isotope": "Hf-177", "isotropic": 28.0, "principal_values": [22.8, 24.0, 37.3]}, {"atom": "O63", "isotope": "O-17", "isotropic": -12.5, "principal_values": [-19.6, -9.0, -8.9]}], "localised_orbitals": [{"eV": 2.96, "spin": "up", "filling": 1.0, "share_on_the_near_atoms": 0.89, "largest_shares": {"Hf35": 0.21, "Hf37": 0.2, "Hf26": 0.1, "O63": 0.06}}, {"eV": 4.98, "spin": "down", "filling": 0.0, "share_on_the_near_atoms": 0.84, "largest_shares": {"Hf35": 0.19, "Hf37": 0.17, "Hf26": 0.12, "O63": 0.05}}, {"eV": 5.86, "spin": "up", "filling": 0.0, "share_on_the_near_atoms": 0.5, "largest_shares": {"Hf37": 0.12, "Hf26": 0.1, "Hf31": 0.06, "Hf35": 0.04}}, {"eV": 5.94, "spin": "up", "filling": 0.0, "share_on_the_near_atoms": 0.37, "largest_shares": {"Hf37": 0.14, "Hf35": 0.05, "Hf41": 0.05, "Hf48": 0.04}}], "included_correction_for_periodic_images_eV": 0.01, "near_atoms_angstrom": {"Hf37": [-1.96, 0.23, 0.98], "Hf35": [1.78, 1.22, 0.54], "Hf26": [0.61, -1.18, -1.96], "O63": [2.21, -0.51, -0.85], "O59": [-0.58, 0.29, -2.61], "O103": [2.11, -0.49, 1.64], "O98": [-1.49, -1.75, 1.5], "O66": [-2.08, 1.66, -0.66], "O51": [-1.14, -2.17, -1.24], "O121": [-0.61, 0.51, 2.64], "O58": [1.16, 2.22, -1.22], "O92": [0.54, 2.62, 1.39], "O79": [1.22, -2.85, -0.66], "Hf21": [-0.65, 2.34, -2.13], "O80": [-3.27, -0.57, -0.45], "Hf31": [-0.59, -3.31, 0.42], "O117": [0.88, -2.68, 1.89], "O107": [-2.5, 2.01, 2.01], "O71": [3.54, 1.65, -0.51], "O75": [2.05, -0.48, -3.44], "O118": [-3.58, -0.25, 2.2], "O119": [3.12, 1.82, 2.17], "O65": [0.91, -2.74, -3.22]}}, "change of HSE06's formation energy in a cell of twice the area, eV": 0.01}, {"charge": "0", "formation_energy_eV": {"HSE06": 6.58, "HISS": 6.99, "r²SCAN": 6.89}, "in_HSE06": {"net_spin_moment_mu_B": 0, "atoms": [{"atom": "Hf37", "bonds_angstrom": {"O98": 2.101, "O80": 2.118, "O107": 2.166, "O121": 2.17, "O66": 2.197, "O118": 2.207}, "iao_charge": 1.33, "iao_charge_in_the_clean_stack": 1.56}, {"atom": "Hf35", "bonds_angstrom": {"O92": 2.062, "O103": 2.069, "O58": 2.122, "O71": 2.149, "O63": 2.257, "O119": 2.32}, "iao_charge": 1.28, "iao_charge_in_the_clean_stack": 1.56}, {"atom": "Hf26", "bonds_angstrom": {"O59": 2.005, "O63": 2.069, "O65": 2.094, "O51": 2.135, "O79": 2.215, "O75": 2.235}, "iao_charge": 1.37, "iao_charge_in_the_clean_stack": 1.56}], "distances_across_the_defect_angstrom": {"Hf35–Hf26": 3.46, "Hf37–Hf35": 3.67, "Hf37–Hf26": 3.9}, "largest_move_of_a_host_atom_angstrom": {"within 5 Å": 0.07, "beyond": 0.02}, "localised_orbitals": [{"eV": 3.48, "spin": "both", "filling": 1.0, "share_on_the_near_atoms": 0.89, "largest_shares": {"Hf35": 0.22, "Hf37": 0.22, "Hf26": 0.14, "O63": 0.04}}, {"eV": 6.04, "spin": "both", "filling": 0.0, "share_on_the_near_atoms": 0.63, "largest_shares": {"Hf37": 0.13, "Hf26": 0.12, "Hf35": 0.06, "Hf31": 0.06}}], "included_correction_for_periodic_images_eV": 0.0, "near_atoms_angstrom": {"Hf37": [-1.83, 0.21, 0.9], "Hf35": [1.69, 1.15, 0.5], "Hf26": [0.58, -1.13, -1.86], "O63": [2.29, -0.56, -0.84], "O59": [-0.61, 0.28, -2.65], "O103": [2.14, -0.5, 1.66], "O98": [-1.53, -1.78, 1.5], "O121": [-0.62, 0.49, 2.68], "O66": [-2.13, 1.68, -0.7], "O51": [-1.15, -2.23, -1.27], "O58": [1.17, 2.23, -1.25], "O92": [0.53, 2.61, 1.39], "O79": [1.22, -2.86, -0.64], "Hf21": [-0.66, 2.31, -2.11], "O80": [-3.24, -0.58, -0.48], "Hf31": [-0.59, -3.31, 0.43], "O117": [0.89, -2.69, 1.9], "O107": [-2.46, 1.98, 1.97], "O71": [3.52, 1.64, -0.52], "O75": [2.04, -0.45, -3.41], "O118": [-3.57, -0.27, 2.17], "O119": [3.13, 1.81, 2.19], "O65": [0.89, -2.71, -3.19]}}, "change of HSE06's formation energy in a cell of twice the area, eV": 0.0}, {"charge": "−1", "formation_energy_eV": {"HSE06": 12.08, "HISS": 13.26, "r²SCAN": 11.51}, "in_HSE06": {"net_spin_moment_mu_B": 1, "atoms": [{"atom": "Hf37", "bonds_angstrom": {"O98": 2.132, "O80": 2.154, "O121": 2.159, "O66": 2.234, "O107": 2.252, "O118": 2.31}, "iao_charge": 1.19, "iao_charge_in_the_clean_stack": 1.56}, {"atom": "Hf35", "bonds_angstrom": {"O92": 2.062, "O103": 2.087, "O58": 2.116, "O71": 2.234, "O63": 2.276, "O119": 2.531}, "iao_charge": 1.22, "iao_charge_in_the_clean_stack": 1.56}, {"atom": "Hf26", "bonds_angstrom": {"O59": 2.011, "O63": 2.072, "O65": 2.105, "O51": 2.127, "O79": 2.216, "O75": 2.272}, "iao_charge": 1.32, "iao_charge_in_the_clean_stack": 1.56}], "distances_across_the_defect_angstrom": {"Hf35–Hf26": 3.4, "Hf37–Hf35": 3.42, "Hf37–Hf26": 3.73}, "largest_move_of_a_host_atom_angstrom": {"within 5 Å": 0.23, "beyond": 0.09}, "hirshfeld_spins": {"Hf37": 0.31, "Hf35": 0.13, "Hf26": 0.08, "Hf31": 0.07}, "hyperfine_couplings_MHz": [{"atom": "Hf37", "isotope": "Hf-177", "isotropic": -18.6, "principal_values": [-31.2, -22.5, -2.2]}, {"atom": "O92", "isotope": "O-17", "isotropic": -12.6, "principal_values": [-21.4, -8.3, -8.2]}, {"atom": "Hf26", "isotope": "Hf-177", "isotropic": 11.9, "principal_values": [8.6, 10.5, 16.6]}, {"atom": "Hf31", "isotope": "Hf-177", "isotropic": -7.7, "principal_values": [-9.5, -9.2, -4.3]}], "localised_orbitals": [{"eV": 3.08, "spin": "up", "filling": 1.0, "share_on_the_near_atoms": 0.89, "largest_shares": {"Hf35": 0.23, "Hf37": 0.23, "Hf26": 0.13, "O121": 0.04}}, {"eV": 3.4, "spin": "down", "filling": 1.0, "share_on_the_near_atoms": 0.9, "largest_shares": {"Hf35": 0.25, "Hf37": 0.22, "Hf26": 0.15, "O63": 0.04}}, {"eV": 4.79, "spin": "up", "filling": 1.0, "share_on_the_near_atoms": 0.85, "largest_shares": {"Hf37": 0.26, "Hf35": 0.12, "Hf26": 0.08, "O98": 0.05}}, {"eV": 5.95, "spin": "down", "filling": 0.0, "share_on_the_near_atoms": 0.74, "largest_shares": {"Hf37": 0.14, "Hf35": 0.11, "Hf26": 0.09, "Hf21": 0.07}}, {"eV": 6.31, "spin": "up", "filling": 0.0, "share_on_the_near_atoms": 0.55, "largest_shares": {"Hf37": 0.23, "Hf35": 0.06, "Hf26": 0.04, "O121": 0.04}}], "included_correction_for_periodic_images_eV": 0.01, "near_atoms_angstrom": {"Hf37": [-1.74, 0.18, 0.8], "Hf35": [1.53, 1.13, 0.49], "Hf26": [0.55, -1.15, -1.84], "O63": [2.27, -0.57, -0.84], "O121": [-0.48, 0.5, 2.53], "O59": [-0.65, 0.25, -2.64], "O103": [2.15, -0.48, 1.67], "O58": [1.18, 2.26, -1.27], "O98": [-1.63, -1.84, 1.48], "O66": [-2.23, 1.7, -0.76], "O51": [-1.16, -2.31, -1.34], "Hf21": [-0.68, 2.28, -2.06], "O92": [0.69, 2.73, 1.47], "O79": [1.24, -2.89, -0.66], "O80": [-3.23, -0.59, -0.54], "Hf31": [-0.59, -3.27, 0.42], "O117": [0.89, -2.67, 1.9], "O107": [-2.44, 1.97, 1.97], "O71": [3.47, 1.64, -0.5], "O75": [2.02, -0.45, -3.41], "O118": [-3.57, -0.25, 2.14], "O65": [0.88, -2.72, -3.2], "O119": [3.2, 1.81, 2.27]}}, "change of HSE06's formation energy in a cell of twice the area, eV": 0.01}, {"charge": "−2", "formation_energy_eV": {"HSE06": 17.26, "HISS": 19.23, "r²SCAN": 15.91}, "in_HSE06": {"net_spin_moment_mu_B": 0, "atoms": [{"atom": "Hf37", "bonds_angstrom": {"O80": 2.14, "O98": 2.162, "O121": 2.179, "O66": 2.219, "O107": 2.285, "O118": 2.394}, "iao_charge": 1.11, "iao_charge_in_the_clean_stack": 1.56}, {"atom": "Hf35", "bonds_angstrom": {"O92": 2.097, "O58": 2.108, "O103": 2.142, "O63": 2.279, "O121": 2.423, "O71": 2.638}, "iao_charge": 1.03, "iao_charge_in_the_clean_stack": 1.56}, {"atom": "Hf26", "bonds_angstrom": {"O59": 2.017, "O63": 2.077, "O65": 2.105, "O51": 2.116, "O79": 2.205, "O75": 2.274}, "iao_charge": 1.3, "iao_charge_in_the_clean_stack": 1.56}, {"atom": "O119", "bonds_angstrom": {"Hf50": 2.073, "Hf44": 2.098, "Hf39": 2.158}, "bond_angles_degrees": [106.4, 111.5, 131.7], "iao_charge": -0.81, "iao_charge_in_the_clean_stack": -0.83}], "distances_across_the_defect_angstrom": {"Hf37–Hf35": 3.06, "Hf35–Hf26": 3.28, "Hf37–Hf26": 3.65}, "new_bonds_angstrom": {"Hf35–O121": 2.42, "Hf50–O92": 2.72}, "broken_bonds_angstrom": {"Hf35–O119": 2.95}, "largest_move_of_a_host_atom_angstrom": {"within 5 Å": 0.51, "beyond": 0.14}, "localised_orbitals": [{"eV": 3.08, "spin": "both", "filling": 1.0, "share_on_the_near_atoms": 0.9, "largest_shares": {"Hf35": 0.28, "Hf37": 0.23, "Hf26": 0.13, "O59": 0.04}}, {"eV": 4.59, "spin": "both", "filling": 1.0, "share_on_the_near_atoms": 0.86, "largest_shares": {"Hf35": 0.2, "Hf37": 0.2, "Hf21": 0.07, "Hf26": 0.06}}, {"eV": 6.23, "spin": "both", "filling": 0.0, "share_on_the_near_atoms": 0.61, "largest_shares": {"Hf35": 0.14, "Hf37": 0.12, "Hf26": 0.08, "O59": 0.04}}, {"eV": 6.43, "spin": "both", "filling": 0.0, "share_on_the_near_atoms": 0.43, "largest_shares": {"Hf37": 0.14, "Hf35": 0.07, "Hf26": 0.05, "Hf41": 0.04}}], "included_correction_for_periodic_images_eV": 0.04, "near_atoms_angstrom": {"Hf35": [1.21, 1.02, 0.49], "Hf37": [-1.72, 0.18, 0.7], "Hf26": [0.52, -1.18, -1.83], "O121": [-0.31, 0.54, 2.32], "O63": [2.22, -0.54, -0.82], "O59": [-0.69, 0.21, -2.64], "O103": [2.15, -0.46, 1.72], "O58": [1.19, 2.24, -1.23], "O98": [-1.73, -1.87, 1.4], "O51": [-1.18, -2.36, -1.37], "O66": [-2.33, 1.71, -0.79], "Hf21": [-0.69, 2.22, -1.97], "O79": [1.25, -2.91, -0.67], "O92": [0.82, 2.8, 1.54], "Hf31": [-0.61, -3.25, 0.41], "O80": [-3.24, -0.61, -0.59], "O117": [0.87, -2.67, 1.89], "O107": [-2.42, 1.94, 1.97], "O71": [3.55, 1.64, -0.56], "O75": [2.0, -0.46, -3.4], "O118": [-3.6, -0.24, 2.12], "O65": [0.87, -2.74, -3.2], "O119": [3.33, 1.82, 2.38], "Hf44": [3.72, -0.13, 3.07], "Hf39": [4.85, 2.26, 0.92], "Hf50": [2.7, 3.53, 3.37]}}, "change of HSE06's formation energy in a cell of twice the area, eV": 0.05}], "to_add_to_HSE06's_formation_energies_eV": {"with O from orthorhombic HfO₂ that is in equilibrium with the element Hf": -5.42}, "agreement_of_the_functionals": {"formation_energies_of_one_sign": "4 of 5"}, "run_times": ["r²SCAN relaxation in our DFT code (261 atoms): 95 s on 16 vCPUs (AMD EPYC).", "search of the defect's forms with the learned potential PET-MAD, 2 runs (260 atoms): 242 to 401 s each on 16 vCPUs (Intel Xeon).", "r²SCAN single point with a search for lower states in our DFT code (261 atoms): 261 s on 16 vCPUs (AMD EPYC).", "r²SCAN rough single points on the proposed forms in our DFT code (260 atoms): 170 s on 16 vCPUs (AMD EPYC).", "r²SCAN relaxation in our DFT code, 9 runs (260 to 261 atoms): 13 to 29 s each on one H100.", "relaxations with a learned potential, and not DFT, 10 runs (260 atoms): 6 to 14 s each on one shared H100.", "r²SCAN single point with a search for lower states in our DFT code, 5 runs (260 atoms): 18 to 28 s each on one H100.", "HSE06 relaxation in our DFT code (261 atoms): 481 s on 32 vCPUs (AMD EPYC).", "HSE06 single point with a search for lower states in our DFT code (261 atoms): 63 s on one H200.", "HSE06 relaxation in our DFT code, 10 runs (260 to 521 atoms): 18 to 140 s each on one H100.", "HSE06 single point with a search for lower states in our DFT code, 13 runs (260 atoms): 53 to 134 s each on one H100.", "HISS single point with a search for lower states in our DFT code, 5 runs (260 atoms): 72 to 88 s each on one H100.", "HISS single point with a search for lower states in our DFT code (261 atoms): 75 s on one H200.", "TASK single point with a search for lower states in our DFT code, 5 runs (260 atoms): 18 to 30 s each on one H100.", "TASK single point with a search for lower states in our DFT code (261 atoms): 414 s on 16 vCPUs (AMD EPYC).", "HSE06 relaxation in our DFT code (522 atoms): 42 s on one H200."]}